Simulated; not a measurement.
{"formula": "Sr3Ca3As4P2", "space_group": "P-62m", "property": "infrared spectrum", "method": {"name": "r²SCAN+rVV10, from the harmonic vibrations at Γ and the Born charges, with the response to a field in r²SCAN", "program": "dft", "known_error": "In our tests of r²SCAN on 200 measured infrared and Raman lines of 41 crystals, half of the frequencies were within 1.6% and nine in ten within 7%, soft ones worst, but no intensity was compared with a measurement."}, "notes": ["By symmetry, the optical modes are 4A1′ + 5E″, seen in Raman spectra alone; 3A2″, seen in infrared spectra alone; 6E′, seen in both Raman and infrared spectra; and A1″ + 3A2′, seen in neither.", "Only a few kinds of bond are examined in naming a mode's motion, so it may also stretch others.", "The lines are at their harmonic, transverse frequencies. Stability away from Γ wasn't calculated. Intensities are areas, averaged over directions and for a mole of the formula as it's written. A relative one has the largest as 100, and is null where symmetry forbids the line. Brackets give the direction of the field that is absorbed. Only the main shares of the kinetic energy are given."], "caution": "The crystal's structure or ground state is in some doubt; see the notes after the results.", "values": {"infrared_active_lines": 9, "strongest_line_cm-1": 228, "its_intensity_km_per_mol": 1056, "total_intensity_km_per_mol": 2876, "highest_polar_longitudinal_frequency_cm-1": 266, "lines": [{"frequency_cm-1": 98, "symmetry": "E″", "relative_intensity": null, "raman_active": true, "kinetic_energy": "As 51%, Sr 48%"}, {"frequency_cm-1": 99, "symmetry": "A1″", "relative_intensity": null, "raman_active": false, "kinetic_energy": "As 100%", "motion": "shifts As₂ groups"}, {"frequency_cm-1": 104, "symmetry": "E″", "relative_intensity": null, "raman_active": true, "kinetic_energy": "As 92%", "motion": "turns As₂ groups"}, {"frequency_cm-1": 109, "symmetry": "E′ (⊥ c)", "relative_intensity": 0, "raman_active": true, "kinetic_energy": "Sr 54%, As 39%"}, {"frequency_cm-1": 118, "symmetry": "A2′", "relative_intensity": null, "raman_active": false, "kinetic_energy": "Sr 78%"}, {"frequency_cm-1": 120, "symmetry": "A2″ (∥ c)", "relative_intensity": 6, "raman_active": false, "kinetic_energy": "As 49%, P 37%"}, {"frequency_cm-1": 122, "symmetry": "A1′", "relative_intensity": null, "raman_active": true, "kinetic_energy": "Sr 81%, Ca 16%"}, {"frequency_cm-1": 133, "symmetry": "E″", "relative_intensity": null, "raman_active": true, "kinetic_energy": "As 48%, Sr 47%"}, {"frequency_cm-1": 135, "symmetry": "E′ (⊥ c)", "relative_intensity": 3, "raman_active": true, "kinetic_energy": "As 49%, Sr 22%, Ca 22%"}, {"frequency_cm-1": 143, "symmetry": "E′ (⊥ c)", "relative_intensity": 7, "raman_active": true, "kinetic_energy": "Sr 60%, Ca 23%, As 17%"}, {"frequency_cm-1": 159, "symmetry": "A2″ (∥ c)", "relative_intensity": 64, "raman_active": false, "kinetic_energy": "P 47%, Sr 43%"}, {"frequency_cm-1": 161, "symmetry": "E″", "relative_intensity": null, "raman_active": true, "kinetic_energy": "Ca 92%"}, {"frequency_cm-1": 180, "symmetry": "E′ (⊥ c)", "relative_intensity": 33, "raman_active": true, "kinetic_energy": "Ca 51%, As 34%"}, {"frequency_cm-1": 198, "symmetry": "E′ (⊥ c)", "relative_intensity": 39, "raman_active": true, "kinetic_energy": "Ca 78%, As 21%"}, {"frequency_cm-1": 200, "symmetry": "A2″ (∥ c)", "relative_intensity": 20, "raman_active": false, "kinetic_energy": "Ca 77%"}, {"frequency_cm-1": 200, "symmetry": "A2′", "relative_intensity": null, "raman_active": false, "kinetic_energy": "Ca 83%, Sr 16%"}, {"frequency_cm-1": 202, "symmetry": "A1′", "relative_intensity": null, "raman_active": true, "kinetic_energy": "Ca 80%, Sr 18%"}, {"frequency_cm-1": 210, "symmetry": "E″", "relative_intensity": null, "raman_active": true, "kinetic_energy": "P 96%", "motion": "turns P₂ groups"}, {"frequency_cm-1": 228, "symmetry": "E′ (⊥ c)", "relative_intensity": 100, "raman_active": true, "kinetic_energy": "P 79%", "motion": "shifts P₂ groups"}, {"frequency_cm-1": 247, "symmetry": "A1′", "relative_intensity": null, "raman_active": true, "kinetic_energy": "As 97%", "motion": "stretches As–As"}, {"frequency_cm-1": 248, "symmetry": "A2′", "relative_intensity": null, "raman_active": false, "kinetic_energy": "As 92%", "motion": "stretches As–As"}, {"frequency_cm-1": 355, "symmetry": "A1′", "relative_intensity": null, "raman_active": true, "kinetic_energy": "P 98%", "motion": "stretches P–P"}]}, "structure": {"cell": {"a": 7.951, "c": 6.034}, "sites": [["Sr", "3f", 0.3527, 0, 0], ["Ca", "3g", 0.6948, 0, 0.5], ["As", "4h", "1/3", "2/3", 0.2945], ["P", "2e", 0, 0, 0.1931]], "relaxed_in": "r²SCAN+rVV10", "starting_structure": "a calculated one from the Open Quantum Materials Database"}, "ground_state": {"method": "r²SCAN+rVV10", "program": "dft", "energy_above_hull_meV_per_atom": 18, "magnetic_order": "none"}, "notes_on_the_results": {"notes": ["The Born charges, as means over directions and each element's atoms, are 2.16 for Sr, 2.00 for Ca, −2.05 for As and −2.15 for P.", "The remaining notes are on the crystal's structure and ground state.", "In r²SCAN+rVV10, a gap as narrow as this crystal's is often half the real one, or less."]}, "run_times": {"this_property": ["r²SCAN+rVV10 finite-difference Γ-point phonons with their ground state (12 atoms, 80 k-points): 61 s on 16 vCPUs (AMD EPYC).", "r²SCAN DFPT permittivity and Born charges with their ground state (12 atoms, 80 k-points, 175-point k-mesh for the density and further k-points of its own for the field's response): 1.9 min on 16 vCPUs (AMD EPYC).", "Together these used 47 vCPU-minutes."]}}